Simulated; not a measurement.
{"formula": "FePd6Bi", "space_group": "Fm-3m", "property": "magnetic moments under pressure", "method": {"name": "r²SCAN, from cells of slightly less and more volume with the shape and atoms relaxed, at 0 K", "program": "dft", "known_error": "In our tests of r²SCAN on three strongly magnetic metals, the net moment's fall with pressure was within 12% of the measured one in two of them, but three times too small in YFe₂, and in 29 crystals whose d ln m/d ln V was 1 or more, another meta-GGA found no magnetic order in half, and typically differed by a factor of two in the rest."}, "notes": ["The values leave out spin–orbit coupling.", "The remaining notes are on the crystal's structure and ground state.", "r²SCAN puts the magnetic metals Cr, Fe and Co too low in energy beside many of their compounds, so one that has been made can seem unstable, most of all where that element is among its competing phases.", "r²SCAN can give a metal moments that are too large, or that the real one lacks, and can choose the wrong order."], "structure": {"cell": {"a": 7.967}, "sites": [["Fe", "4a", 0, 0, 0], ["Pd", "24d", 0, 0.25, 0.25], ["Bi", "4b", 0.5, 0.5, 0.5]], "relaxed_in": "r²SCAN", "starting_structure": "a calculated one, made by putting other elements into a structure from the Materials Project or the Crystallography Open Database and relaxing it with the learned potential PET-OMat"}, "values": {"log_moment_slope_with_log_volume": 0.15, "hydrostatic_bulk_modulus_GPa": 162}, "ground_state": {"method": "r²SCAN", "program": "dft", "energy_above_hull_meV_per_atom": 41, "magnetic_order": "antiferromagnetic"}, "notes_on_the_results": {"notes": ["With 2% less and more volume (steps of 0.02 in ln V), and the shape and atoms relaxed, in the same magnetic order, the pressure changes by +3.41 and −3.07 GPa, which is a bulk modulus of 162 GPa.", "The integral of the spin density's size, which is 0.53 μB per atom, changes by −0.31% when squeezed and by +0.27% when stretched, so d ln m/d ln V is 0.15."]}, "run_times": {"this_property": ["r²SCAN relaxation in a fixed cell, 5 runs (16 atoms, 392 k-points, spin-polarised, 1 step): 20 to 74 s each on 16 vCPUs, summing to 3.6 min."]}}